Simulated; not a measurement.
{"formula": "Zr2Ga", "space_group": "I4/mcm", "property": "phonon-limited electrical resistivity", "method": {"name": "Harmonic phonons and their coupling to the electrons by linear response in r²SCAN, without spin–orbit coupling, and then the Boltzmann equation, whose result our own script scales to the converged plasma energy", "program": "dft", "known_error": "In our tests it gave 0.35 to 1.6 times the measured resistivities of 37 compounds, and typically 0.85 times."}, "notes": ["The mesh of phonons stands for a supercell 16 Å wide. The electrons' smearing of 0.4 eV, with which the phonons were calculated, can hide a weak charge-density wave. For the sums over the Fermi surface, the phonons and their coupling were interpolated onto a much denser mesh.", "The resistivity that is given without an axis is the inverse of the conductivity's mean over directions, the mean free path is a mean too, and the plasma energy a root mean square.", "In our tests on 20 superconductors, λ in r²SCAN was typically 1.5 times the value inferred from experiment."], "caution": "Some of these results are doubtful; see the notes after them.", "values": {"resistivity_300K_microohm_cm": 39, "resistivity_by_axis_300K_microohm_cm": {"a": 50, "c": 26}, "resistivity_rise_300K_percent_per_K": 0.36, "resistivity_77K_microohm_cm": 6.4, "resistivity_of_8nm_wire_along_best_of_three_axes_300K_microohm_cm": 33, "current_weighted_mean_free_path_300K_nm": 3.4, "drude_lifetime_300K_fs": 7.5, "electronic_thermal_conductivity_by_wiedemann_franz_300K_W_per_m_K": 19, "plasma_energy_eV": 4.1, "plasma_energy_by_axis_eV": {"a": 3.6, "c": 5.0}, "root_mean_square_fermi_speed_1e6_m_per_s": 0.4, "states_of_both_spins_at_fermi_level_per_eV_per_atom": 0.82, "electron_phonon_coupling_lambda": 0.54, "transport_electron_phonon_coupling": 0.56, "phonon_energy_below_which_half_of_the_transport_coupling_lies_meV": 16, "phonon_energy_below_which_half_of_the_resistivity_at_77K_lies_meV": 14}, "structure": {"cell": {"a": 6.7, "c": 5.441}, "sites": [["Zr", "8h", 0.154, 0.654, 0], ["Ga", "4a", 0, 0, 0.25]], "relaxed_in": "r²SCAN", "starting_structure": "a measured one from the Crystallography Open Database"}, "ground_state": {"method": "r²SCAN", "program": "dft", "energy_above_hull_meV_per_atom": 0, "magnetic_order": "none"}, "notes_on_the_results": {"notes": ["In μΩ cm, the resistivity is 1207 times the transport coupling, λ_tr, over the square of the plasma energy in eV, times 0.97 for how fully 300 K excites the phonons, and times 1.00 for the rest: the current favours the states that scatter least, and the bands change within kT of the Fermi level. The rise with temperature and the value at 77 K are by Ziman's formula, which at 77 K lay 10 to 80% above the full Boltzmann equation in our tests.", "The wire is a square one along c, the best of three directions at right angles, whose walls scatter every electron diffusely. Wires in other directions may differ: in our two tests on cubic metals, they gave up to 7% more in NiAl, and about twice as much in ReO₃.", "The mean free path isn't scaled to the converged plasma energy, and its convergence with the mesh for the Fermi surface wasn't checked. With an eighth of the points on the mesh for the Fermi surface, the resistivity comes out within 1%, and the wire's differs by 2%. The full mesh's density of states is within 3% of the converged one. The phonons' own mesh wasn't refined. The phonons were calculated directly at none of the wavevectors that would double the primitive cell, so an instability there could be missed.", "The remaining notes are on the crystal's structure and ground state.", "Learned potentials relaxed some other structures of this formula and put them higher, and DFT didn't calculate them, so one may still be lower."]}, "run_times": {"this_property": ["r²SCAN single point, 2 runs (6 atoms): 5 s (96 k-points) and 9 s (9×9×9 k-mesh) on 4 vCPUs (AMD EPYC).", "r²SCAN relaxation (6 atoms, 7×7×7 k-mesh, 4 steps): 10 s on 4 vCPUs (AMD EPYC).", "r²SCAN DFPT electron–phonon coupling with its ground state, Boltzmann resistivity and Eliashberg equations (6 atoms, 6×6×6 k-mesh, 3×3×3 q-mesh, 16×16×16 fine k- and q-mesh): 5.2 min on 60 vCPUs (Intel Xeon).", "Together these used 5.3 vCPU-hours."]}}